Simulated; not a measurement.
{"formula": "Cu2ZnSiTeS3", "space_group": "Cm", "property": "large polarons", "method": {"name": "r²SCAN, by Fröhlich's model and Feynman's solution of it, from the band masses, the Born charges and the vibrations at Γ", "program": "dft", "known_error": "In our tests on six simple semiconductors and halides, the electrons' coupling lay within 20% of the value that follows from measurements in five (listed by Devreese, arXiv:cond-mat/0004497) and was half of it in CuCl (whose measured phonon we took from memory), and holes, edges of d or f bands and compounds of Pb, Bi or Po weren't tested."}, "notes": ["Spin–orbit coupling is left out. Where an edge is made of the levels of Te, other than s levels, it can change that carrier's mass severalfold, and the other values change with the mass.", "Masses are in electron masses, at the polar phonons' energy from each band edge, and α is the Fröhlich coupling. The model leaves out short-range forces, which can trap a carrier whatever its α.", "Here k is in the reciprocal vectors of the cell that is given.", "The remaining notes are on the crystal's structure and ground state.", "r²SCAN puts Cu's and Ag's filled d levels too high, so such a compound's gap is typically 0.6 to 1.1 eV too narrow, and can close."], "caution": "Some of these results are doubtful; see the notes after them.", "structure": {"cell": {"a": 7.723, "b": 7.565, "c": 6.612, "beta": 124.77}, "sites": [["Cu", "4b", 0, 0.2187, 0], ["Zn", "2a", 0.4912, 0, 0.46], ["Si", "2a", 0.9632, 0, 0.4617], ["Te", "2a", 0.3554, 0, 0.7403], ["S", "2a", 0.8618, 0, 0.7052], ["S", "4b", 0.3581, 0.2681, 0.2246]], "relaxed_in": "r²SCAN", "starting_structure": "a calculated one from the Open Quantum Materials Database"}, "values": {"electron_frohlich_coupling": 0.308, "electron_polaron_binding_meV": 11, "electron_polaron_mass_m_e": 0.25, "hole_frohlich_coupling": null, "hole_polaron_binding_meV": null, "hole_polaron_mass_m_e": null, "mean_longitudinal_polar_phonon_meV": 35}, "ground_state": {"method": "r²SCAN", "program": "dft", "energy_above_hull_meV_per_atom": 50, "magnetic_order": "none"}, "notes_on_the_results": {"notes": ["ε∞ is 7.71 and ε₀ is 10.2, and 1/ε∞ − 1/ε₀, as a mean over directions, is 0.0315. The longitudinal polar modes that screen most lie between 19 and 61 meV. One mean stands for them only roughly.", "Electrons, at Γ: the conductivity mass is 0.23, and α uses ⟨√m⟩² = 0.23. Summed over the polar modes, α is 0.31, and with a mean phonon of 35 meV the length √(ħ/2mω) is 21.5 Å. The polaron is bound by 10.9 meV, and its mass is 0.25. Another valley at the zone-boundary point k = (0, 1, 0), 0.11 eV further from the gap, is left out.", "Holes, at a point near k = (0.72, 0, −0.2): the conductivity mass is 0.81, and α uses ⟨√m⟩² = 1.1. Summed over the polar modes, α is 0.64, and with a mean phonon of 35 meV the length √(ħ/2mω) is 10.1 Å. The polaron is bound by 22.7 meV, and its mass is 0.95. With the band's anisotropy, the coupling is taken to add to the polaron's mass as α = 0.90 would in a round band. By direction and band, the masses run from about 0.36 to 3.3 or more, so one mass stands for them only roughly. None of these numbers for the holes counts as a value, since in r²SCAN another valley at Γ, or a flat stretch of the band, lies within 0.05 eV of their edge, and the model leaves that out.", "With so narrow a calculated gap, ε∞ and a light band's mass can be far off, and the polarons' values with them."]}, "run_times": {"this_property": ["r²SCAN DFPT Γ-point phonons, permittivity and Born charges with their ground state (8 atoms, 128 k-points, further k-points of its own for the field's response): 55 s on 16 vCPUs (AMD EPYC).", "r²SCAN single point with band energies, 7 runs (8 atoms, 60 k-points): from 7 s (bands at 5 k-points) to 20 s (bands at 105 k-points) on 4 vCPUs (AMD EPYC), summing to 70 s.", "r²SCAN single point with band energies (8 atoms, 60 k-points, bands at 197 k-points): 12 s on 16 vCPUs (AMD EPYC).", "Together these used 23 vCPU-minutes."]}}